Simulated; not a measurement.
{"formula": "Sr2CaAl2P4", "space_group": "C2/m", "property": "electronic permittivity and Born charges", "method": {"name": "HSE06 perturbation theory, with the ions held, on the structure from r²SCAN", "program": "dft", "known_error": "In our tests of HSE06 on 19 crystals without moments, the electronic permittivity was typically 2% from the measured one, and at worst 35% too low."}, "notes": ["The indices and the reflectance, at normal incidence, hold well below the gap and above the vibrations, and the polarisability is by Clausius and Mossotti's relation. A single permittivity is a mean over directions, and the single index and the reflectance follow from the mean electronic permittivity. The principal indices are listed lowest first, and the birefringence is their spread.", "Tensors have x along a and y in the plane of a and b, and a Born tensor is that of the atom at its site's listed position, with a row for each direction of the field. An element's sites are numbered in the structure's order.", "The structure's stability wasn't tested in HSE06."], "caution": "Some of these results are doubtful; see the notes after them.", "structure": {"cell": {"a": 15.344, "b": 3.957, "c": 7.379, "beta": 110.17}, "sites": [["Sr", "4i", 0.1214, 0, 0.5407], ["Ca", "2a", 0, 0, 0], ["Al", "4i", 0.3286, 0, 0.0207], ["P", "4i", 0.2135, 0, 0.1871], ["P", "4i", 0.4729, 0, 0.2561]], "relaxed_in": "r²SCAN", "starting_structure": "a calculated one from the Alexandria database"}, "values": {"electronic_permittivity": 7.64, "refractive_index": 2.76, "principal_refractive_indices": [2.672, 2.776, 2.842], "birefringence": 0.17, "reflectance_below_the_gap": 0.22, "electronic_polarisability_Å3_per_formula_unit": 34.6, "electronic_permittivity_tensor": [[7.47, 0, 0.45], [0, 7.71, 0], [0.45, 0, 7.75]], "born_charges_e": [{"site": "Sr", "mean": 2.66, "tensor": [[2.28, 0, 0.21], [0, 2.52, 0], [0.28, 0, 3.17]]}, {"site": "Ca", "mean": 2.12, "tensor": [[2.66, 0, -0.51], [0, 2.22, 0], [-0.88, 0, 1.46]]}, {"site": "Al", "mean": 2.08, "tensor": [[2.38, 0, 0.55], [0, 2.5, 0], [0.79, 0, 1.36]]}, {"site": "P1", "mean": -2.86, "tensor": [[-2.98, 0, 0.07], [0, -3.21, 0], [-0.15, 0, -2.37]]}, {"site": "P2", "mean": -2.94, "tensor": [[-3.02, 0, -0.58], [0, -2.92, 0], [-0.48, 0, -2.89]]}]}, "ground_state": {"method": "r²SCAN", "program": "dft", "energy_above_hull_meV_per_atom": 49, "magnetic_order": "none"}, "notes_on_the_results": {"notes": ["Where the gap without exact exchange is narrow or closed, as it is here, HSE06's electronic permittivity can be far off.", "The remaining notes are on the crystal's structure and ground state.", "At its size, the gap in r²SCAN is typically 20 to 40% too narrow, by our tests, and can be under half the real one."]}, "run_times": {"this_property": ["HSE06 single point (9 atoms, 48 k-points): 9 s on 16 vCPUs (Intel Xeon).", "HSE06 DFPT permittivity and Born charges with their ground state (9 atoms, 48 k-points, 864-point k-mesh for the field's response in a reduced basis, 1,176-point k-mesh for the sum of the electric susceptibility, 12-point k-mesh for the exact exchange in that response): 48 min on 32 vCPUs (Intel Xeon).", "Together these used 25 vCPU-hours."]}}